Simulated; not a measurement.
{"material": "amorphous Y₅₆Zr₄₄ oxide", "family": "amorphous high-κ oxides", "design": {"base": "Zr", "second": "Y", "second_percent": 56, "third": null, "third_percent": 0, "fourth": null, "fourth_percent": 0, "nitrogen": 0}, "nominal_atomic_percent": {"O": 63.24, "Y": 20.59, "Zr": 16.18}, "method": "One cell of this glass, which learned potentials quenched from the melt and DFT then relaxed. One cell's values scatter about the glass's. Springs kept the hot anions from pairing. So fast a quench leaves more disorder than a real glass has, and the composition may really crystallise or unmix. VASP then calculated the cells in r²SCAN+rVV10 at one k-point, without spin. A cell counts as relaxed if no force is over 0.15 eV/Å. A learned potential proposes how the ions follow a strain or a field, and directions in which it slides are pinned. That can leave one cell's modulus a fifth too high. The moduli are Voigt's averages, an upper bound. Neighbours are counted within 1.32 times the cation's usual distance to its three nearest anions, and their means are over the cations. The mean bond length averages each kind of bond's median. The formation energy is from the elements' crystals and molecules, whose runs had their own cutoff and k-meshes, with no correction. The electrons' responses are plain r²SCAN's. The spectrum is of independent electrons on a finer mesh, with the empty bands raised by HSE06's shift. Tauc's line is fitted where α is 30,000 to 200,000 per cm, and no gap is given where it ends well below the cells' lowest transitions. The index is at 633 nm, from ε∞ in a finite field, with that spectrum's dispersion.", "check_against_measurements": {"summary": "Against measurements on dense films and bulk glasses of oxides and oxynitrides, this method's mean error, and its root-mean-square error in a change, were: density 1% low and 5% (45 cases); Young's modulus 18% low and 21% (29 cases); index 1% high and 3% (34 cases); dielectric constant κ 3% low and 37% (76 cases); Tauc gap 13% low and 23% (31 cases, and 1 with no value). Over amorphous materials of all sorts, they were 1% high and 2% for 50 bond lengths, and 1% high and 13% for 53 coordination numbers. No formation energy or thermal conductivity was compared.", "properties": {"density": {"bar": "met", "least_change_taken_as_resolved": "12%"}, "Young's modulus": {"bar": "missed, with an error in a change of 21% (23% among films), against a bar of 11% and 64% for predicting no change", "least_change_taken_as_resolved": "26%"}, "refractive index": {"bar": "missed, with an error in a change of 4.1% among films, against a bar of 3.5% and 19% for predicting no change", "least_change_taken_as_resolved": "7%"}, "dielectric constant κ": {"bar": "missed, with an error in a change of 37% (45% among films), against a bar of 15% and 90% for predicting no change", "least_change_taken_as_resolved": "57%"}, "Tauc gap": {"bar": "missed, with an error in a change of 23%, against a bar of 9% and 39% for predicting no change", "least_change_taken_as_resolved": "26%"}, "mean bond length": {"bar": "missed, with an error in a change of 2.7% among films, against a bar of 2% and 22% for predicting no change", "least_change_taken_as_resolved": "4%"}, "mean coordination number": {"bar": "missed, with an error in a change of 13% (15% among films), against a bar of 10% and 69% for predicting no change", "least_change_taken_as_resolved": "17%"}}}, "known_limit": "In the comparison with measurements, five of nine films with much La or Zr had a calculated κ of 1.6 to 1.8 times the measured one, though two of LaLuO₃ had a third too little. So a rise in κ that comes from adding either may not be real.", "atoms_in_the_cell": {"O": 62, "Y": 20, "Zr": 16}, "density_g_per_cm3": 5.349, "youngs_modulus_gpa": 126.396, "mean_coordination": 6.583, "mean_bond_length_angstrom": 2.239, "formation_energy_ev_per_atom": -3.753, "bulk_modulus_gpa": 126.631, "shear_modulus_gpa": 47.387, "failures": [], "structure_from_the_learned_potential": {"cubic_cell_side_angstrom": 10.987, "positions_angstrom": {"O": [[8.754, 2.387, 0.289], [10.584, 10.862, 8.537], [0.173, 4.407, 10.954], [5.26, 9.522, 2.409], [8.533, 2.778, 3.792], [7.117, 3.825, 9.393], [5.181, 5.112, 3.907], [9.514, 7.359, 6.272], [6.128, 2.832, 2.237], [5.261, 0.503, 10.254], [2.893, 8.883, 0.691], [3.888, 0.792, 2.815], [5.671, 8.416, 9.762], [1.734, 6.164, 8.782], [5.333, 2.287, 4.536], [3.255, 8.58, 8.631], [1.951, 10.607, 4.661], [3.602, 8.01, 5.581], [2.367, 2.332, 4.193], [9.281, 10.256, 5.97], [10.85, 7.347, 1.205], [6.99, 4.259, 6.275], [10.766, 2.085, 9.751], [0.532, 2.582, 2.181], [4.496, 5.936, 6.873], [0.63, 8.736, 7.07], [10.295, 0.005, 3.5], [0.676, 8.567, 9.973], [1.379, 6.353, 5.072], [2.494, 4.81, 3.284], [6.886, 6.504, 8.153], [9.884, 6.221, 9.065], [7.747, 7.905, 1.536], [2.17, 6.176, 0.669], [8.687, 5.401, 0.774], [7.754, 5.753, 3.715], [5.353, 10.694, 7.555], [0.656, 4.249, 7.08], [10.715, 5.319, 3.053], [5.569, 6.468, 0.653], [2.337, 0.558, 7.304], [4.204, 5.153, 9.342], [1.632, 0.137, 1.55], [8.389, 9.535, 9.869], [7.607, 10.778, 3.935], [7.275, 9.108, 7.516], [5.184, 2.803, 7.796], [6.406, 8.145, 5.193], [7.46, 1.188, 6.059], [2.316, 0.189, 9.986], [1.305, 8.545, 2.965], [10.95, 1.941, 5.343], [5.076, 10.582, 4.888], [7.028, 0.384, 1.347], [2.951, 4.203, 5.954], [2.265, 2.89, 8.867], [7.635, 1.026, 9.176], [9.478, 8.314, 3.486], [3.592, 7.119, 3.11], [9.215, 2.861, 7.704], [3.621, 2.411, 0.608], [10.162, 10.481, 0.716]], "Y": [[8.555, 9.892, 2.127], [3.797, 7.177, 10.497], [9.463, 9.041, 7.894], [4.901, 8.113, 7.305], [7.637, 6.532, 5.925], [0.292, 6.451, 7.064], [0.417, 1.981, 7.634], [9.367, 3.992, 9.656], [3.61, 1.101, 5.489], [3.466, 9.226, 3.758], [3.86, 1.297, 8.772], [5.821, 7.167, 2.656], [1.503, 2.484, 0.083], [3.756, 10.866, 0.773], [6.548, 2.237, 0.17], [0.002, 9.08, 4.859], [9.636, 3.567, 1.927], [1.011, 3.997, 4.763], [3.905, 3.179, 2.694], [7.352, 7.012, 10.539]], "Zr": [[6.503, 10.144, 9.247], [2.7, 4.577, 7.936], [9.172, 6.638, 2.461], [1.566, 6.476, 2.557], [0.922, 9.259, 0.939], [1.158, 0.941, 3.307], [1.693, 9.768, 8.529], [7.321, 2.358, 7.617], [5.894, 0.563, 3.058], [0.431, 6.351, 10.422], [5.772, 4.864, 8.163], [6.848, 10.101, 5.802], [6.688, 3.752, 4.231], [9.202, 1.077, 4.874], [9.475, 0.553, 10.151], [3.531, 6.019, 4.979]]}}, "structure_relaxed_by_dft": {"cubic_cell_side_angstrom": 10.95, "positions_angstrom": {"O": [[8.615, 2.468, 0.116], [10.449, 10.794, 8.46], [10.918, 4.373, 10.789], [5.162, 9.571, 2.371], [8.603, 2.784, 3.648], [6.738, 3.475, 9.232], [5.183, 5.095, 3.839], [9.519, 7.287, 6.174], [6.118, 2.875, 2.214], [5.239, 0.327, 10.214], [2.816, 8.802, 0.757], [3.792, 0.86, 2.871], [5.536, 8.275, 9.557], [1.646, 6.216, 8.873], [5.365, 2.314, 4.474], [3.098, 8.59, 8.644], [1.962, 10.588, 4.793], [3.461, 7.985, 5.604], [2.461, 2.439, 4.478], [9.17, 10.172, 5.926], [10.814, 7.375, 1.265], [7.001, 4.107, 6.172], [10.845, 1.916, 9.827], [0.669, 2.679, 2.311], [5.33, 6.348, 6.518], [0.597, 8.706, 7.067], [10.358, 0.02, 3.501], [0.579, 8.612, 10.009], [1.439, 6.252, 5.067], [2.545, 4.814, 3.362], [7.222, 5.855, 8.466], [9.866, 6.429, 8.95], [7.669, 7.874, 1.555], [2.094, 6.059, 0.688], [8.628, 5.465, 0.682], [7.76, 5.712, 3.723], [5.402, 10.534, 7.47], [0.761, 4.205, 6.982], [10.694, 5.316, 2.996], [5.437, 6.51, 0.659], [2.325, 0.587, 7.411], [4.191, 5.297, 9.089], [1.627, 0.191, 1.647], [8.226, 9.249, 9.881], [7.619, 10.781, 3.825], [7.217, 8.721, 7.353], [5.049, 2.53, 7.51], [6.553, 8.203, 4.761], [7.45, 1.151, 5.932], [2.262, 0.148, 10.091], [1.298, 8.552, 3.034], [10.911, 1.949, 5.334], [5.111, 10.57, 4.88], [6.942, 0.402, 1.328], [3.493, 4.555, 6.461], [2.197, 2.822, 9.027], [7.616, 0.82, 9.007], [9.438, 8.328, 3.436], [3.59, 7.151, 3.139], [9.135, 2.849, 7.808], [3.767, 2.312, 0.504], [10.072, 10.517, 0.692]], "Y": [[8.471, 9.851, 2.047], [3.681, 7.139, 10.438], [9.405, 8.85, 7.932], [4.713, 8.324, 7.282], [7.511, 6.587, 5.946], [0.349, 6.477, 7.002], [0.358, 1.99, 7.653], [8.883, 4.32, 9.473], [3.84, 1.228, 5.696], [3.434, 9.26, 3.821], [3.791, 1.308, 8.913], [5.796, 7.205, 2.663], [1.528, 2.234, 0.212], [3.787, 10.739, 0.861], [6.389, 2.203, 0.16], [10.907, 9.082, 4.865], [9.696, 3.587, 1.69], [0.891, 4.023, 4.617], [3.923, 3.204, 2.744], [7.213, 7.047, 10.463]], "Zr": [[6.464, 10.013, 9.182], [2.492, 4.546, 8.177], [9.121, 6.649, 2.468], [1.609, 6.512, 2.583], [0.868, 9.305, 0.989], [1.289, 0.993, 3.494], [1.56, 9.809, 8.553], [7.238, 2.226, 7.553], [5.86, 0.615, 3.09], [0.291, 6.338, 10.459], [5.616, 4.735, 7.805], [6.962, 9.959, 5.697], [6.784, 3.787, 4.116], [9.175, 1.097, 4.763], [9.404, 0.638, 10.089], [3.643, 6.038, 4.998]]}}, "run_times": ["melt and quench on the learned potential PET-MAD-S 1.6 (with VASP's single points, to correct its pressure), 6 runs (98 to 103 atoms): 5,870 to 12,470 s each on 4 vCPUs (AMD EPYC).", "r²SCAN+rVV10 relaxation in VASP, 6 runs (98 to 103 atoms): 343 to 1,513 s each on 16 vCPUs (AMD EPYC, Intel Xeon).", "r²SCAN response to a field in VASP, 4 runs (98 to 103 atoms): 2,246 to 3,095 s each on 16 vCPUs (AMD EPYC).", "r²SCAN+rVV10 force constants in VASP, 4 runs (98 to 103 atoms): 531 to 846 s each on 16 vCPUs (AMD EPYC, Intel Xeon).", "r²SCAN+rVV10 elastic constants in VASP, 6 runs (98 to 103 atoms): 692 to 1,309 s each on 16 vCPUs (AMD EPYC, Intel Xeon).", "HSE06 levels in VASP, 4 runs (98 to 103 atoms): 241 to 478 s each on 16 vCPUs (AMD EPYC, Intel Xeon).", "r²SCAN optical spectrum in VASP, 4 runs (98 to 103 atoms): 760 to 1,082 s each on 16 vCPUs (AMD EPYC)."]}